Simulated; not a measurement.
{"formula": "Sr(ClO4)2·4H2O", "space_group": "P-1", "property": "relaxed structure and formation energy", "method": {"name": "r²SCAN+rVV10", "program": "dft", "known_error": "On layered crystals in our tests, it missed measured formation enthalpies by 0.08 eV per atom and volumes by 1.9% on average. Its competing phases and elements may have used any of our builds. Put on one zero, their energies agreed within 0.13 meV per atom in nine of ten, but about one magnetic run in fifty ended in another state."}, "notes": ["The hull is built from a list of measured and predicted phases of these elements, in the same method. Most of those were relaxed by a learned potential and then loosely by DFT, which in a few left the potential's cell as it was.", "The formation energy leaves out zero-point energy, which matters with so much hydrogen.", "A label such as H1 counts that element's sites, in the structure's order.", "Our list of phases has no other structure of this formula, so none was compared.", "The gap in r²SCAN+rVV10 is typically 20 to 30% too narrow, by our tests."], "structure": {"cell": {"a": 7.034, "b": 7.36, "c": 9.736, "alpha": 87.54, "beta": 86.65, "gamma": 72.6}, "sites": [["Sr", "2i", 0.0423, 0.428, 0.226], ["H", "2i", 0.0817, 0.2169, 0.9696], ["H", "2i", 0.1503, 0.7315, 0.0271], ["H", "2i", 0.2305, 0.6694, 0.5197], ["H", "2i", 0.2468, 0.4527, 0.5117], ["H", "2i", 0.2704, 0.1425, 0.4686], ["H", "2i", 0.3463, 0.0417, 0.122], ["H", "2i", 0.4312, 0.2008, 0.3798], ["H", "2i", 0.4467, 0.1905, 0.0624], ["Cl", "2i", 0.1375, 0.0171, 0.7146], ["Cl", "2i", 0.4729, 0.6615, 0.2051], ["O", "2i", 0.0136, 0.0803, 0.2731], ["O", "2i", 0.0405, 0.6788, 0.0166], ["O", "2i", 0.0431, 0.2167, 0.682], ["O", "2i", 0.1859, 0.5685, 0.5636], ["O", "2i", 0.2386, 0.9962, 0.8416], ["O", "2i", 0.2924, 0.2466, 0.4116], ["O", "2i", 0.2797, 0.9365, 0.6021], ["O", "2i", 0.3235, 0.177, 0.1044], ["O", "2i", 0.3237, 0.42, 0.8464], ["O", "2i", 0.3822, 0.5102, 0.232], ["O", "2i", 0.3654, 0.7879, 0.0953], ["O", "2i", 0.4625, 0.7683, 0.326]], "relaxed_in": "r²SCAN+rVV10", "before_relaxation": {"source": "a calculated one from the Materials Project", "space_group": "P-1", "cell": {"a": 7.306, "b": 7.511, "c": 10.347, "alpha": 86.71, "beta": 86.1, "gamma": 71.99}, "sites": [["Sr", "2i", 0.0376, 0.4285, 0.2222], ["H", "2i", 0.075, 0.2236, 0.968], ["H", "2i", 0.1516, 0.7178, 0.0245], ["H", "2i", 0.2146, 0.6732, 0.5385], ["H", "2i", 0.2281, 0.4621, 0.5164], ["H", "2i", 0.2495, 0.1594, 0.466], ["H", "2i", 0.3385, 0.0466, 0.1232], ["H", "2i", 0.4131, 0.2078, 0.3815], ["H", "2i", 0.4297, 0.1999, 0.0662], ["Cl", "2i", 0.1423, 0.0149, 0.7202], ["Cl", "2i", 0.4708, 0.6543, 0.2027], ["O", "2i", 0.0024, 0.084, 0.2695], ["O", "2i", 0.0419, 0.6697, 0.0189], ["O", "2i", 0.0468, 0.213, 0.689], ["O", "2i", 0.1659, 0.5711, 0.5703], ["O", "2i", 0.2358, 0.994, 0.8426], ["O", "2i", 0.2771, 0.259, 0.4102], ["O", "2i", 0.2846, 0.9374, 0.6146], ["O", "2i", 0.312, 0.182, 0.1073], ["O", "2i", 0.3295, 0.4373, 0.842], ["O", "2i", 0.3739, 0.5113, 0.2281], ["O", "2i", 0.3754, 0.7822, 0.0952], ["O", "2i", 0.4609, 0.7589, 0.3165]]}}, "values": {"formation_energy_eV_per_atom": -0.942, "energy_above_hull_meV_per_atom": 33, "cohesive_energy_eV_per_atom": 3.44, "band_gap_eV": 6.38, "gap_is_direct": true, "least_direct_gap_eV": 6.38, "density_g_per_cm3": 2.48, "volume_Å3_per_atom": 10.43, "magnetic_order": "none", "dimensions_of_bonding": 2, "is_polar": false, "nearest_neighbours_Å": {"H–O": 0.96, "Cl–O": 1.43, "Sr–O": 2.52}, "neighbours": {"Sr": "9 O at 2.52 to 2.69 Å", "H1": "1 O at 0.97 Å, facing 1 O at 2.09 Å (O–H···O 145°)", "H2, H4, H5, H6, H7 and H8": "1 O at 0.97 to 0.98 Å, facing 1 O at 1.78 to 2.00 Å (O–H···O 155 to 167°)", "H3": "1 O at 0.96 Å, facing 1 O at 2.28 Å (O–H···O 132°)", "Cl1 and Cl2": "4 O at 1.43 to 1.47 Å", "O1, O3, O9 and O10": "1 Cl at 1.44 to 1.45 Å and 1 Sr at 2.61 to 2.68 Å", "O2": "2 H at 0.97 Å (106° apart) and 2 Sr at 2.67 and 2.69 Å (Sr–O–Sr 115°)", "O4, O6 and O8": "2 H at 0.96 to 0.98 Å (105 to 108° apart) and 1 Sr at 2.52 to 2.63 Å", "O5, O7, O11 and O12": "1 Cl at 1.43 to 1.47 Å"}, "lowest_mixture_of_other_formulas": [{"formula": "SrCl2·6H2O", "space_group": "P321", "share_of_atoms": 0.457, "formation_energy_eV_per_atom": -1.347, "structure_is_from": "the Materials Project"}, {"formula": "O2", "space_group": "C2/m", "share_of_atoms": 0.348, "formation_energy_eV_per_atom": -0.068, "structure_is_from": "the Materials Project"}, {"formula": "SrCl2·2H2O", "space_group": "C2/c", "share_of_atoms": 0.196, "formation_energy_eV_per_atom": -1.719, "structure_is_from": "the Materials Project"}], "energy_above_that_mixture_meV_per_atom": 33}, "measured": ["Measured on Sr(ClO4)2(H2O)4 (phase not stated): formation enthalpy -1962.3 kJ/mol (298 K).", "Measured on Sr(ClO4)2(H2O)4 (phase not stated): formation enthalpy -1962.3 kJ/mol, or -0.88426 eV/atom (298 K)."], "notes_on_the_results": {"notes": ["DFT reaches this structure both by itself and after a learned potential has taken the relaxation's first steps. No distortion of lower symmetry was looked for, except any that an order of spins or orbitals brings, so the crystal may be unstable against one.", "Through its 9 O, Sr shares an edge with 1 Sr, and corners with 4 Cl. Through its 4 O, each Cl shares corners with 2 Sr.", "The strongest bonds, judged by their lengths, form layers, and the shortest contact between those is H–O at 1.78 Å. Between atoms other than H it is O–O at 2.73 Å.", "The formation energy is relative to fcc Sr (ferromagnetic in r²SCAN+rVV10, unlike the real metal; the moments lower that metal by about 8 meV per Sr atom), H₂ molecules, Cl₂ molecules and O₂ molecules.", "The relaxed crystal is itself among the listed phases, one from the Materials Project, and the Materials Project or the COD lists a sample in its space group.", "No moments survive from a start with parallel spins.", "The band gap is direct, at Γ. The valence bands are as high at the zone-boundary point k = (0, 0, 0.5), to within 0.01 eV. Here k is in the reciprocal axes of the conventional cell."]}, "run_times": {"relaxation_and_ground_state": ["The learned potential PET-MAD, first guess at the structure, which DFT may not use (46 atoms): 23 s on 4 vCPUs (AMD EPYC).", "r²SCAN+rVV10 single point, 2 runs (46 atoms, spin-polarised): 12 s (24 k-points) and 14 s (18 k-points) on 16 vCPUs (AMD EPYC).", "r²SCAN+rVV10 relaxation, 4 runs (46 atoms): from 16 s (12 k-points, 6 steps) to 43 s (24 k-points, 11 steps) on 16 vCPUs (AMD EPYC), summing to 1.7 min.", "r²SCAN+rVV10 single point with band energies, 2 runs (46 atoms, 24 k-points): 14 s (bands at 29 k-points) and 31 s (bands at 110 k-points) on 16 vCPUs (AMD EPYC).", "Together these used 48 vCPU-minutes."]}}